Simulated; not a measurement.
{"film": "Rh", "face": "Rh(211)", "precursor": "Rh(EtCp)(cod)", "co_reactants": ["N2H4"], "abbreviations": {"EtCpH": "1-ethylcyclopentadiene, C7H10", "EtCp": "ethylcyclopentadienyl, C7H9", "cod": "1,5-cyclooctadiene, C8H12"}, "about": "A calculated cycle of thermal atomic layer deposition (ALD), in growth on one face of the film itself, so it says nothing of nucleation on another material. Its values are calculated, and use a measurement only where they say so. The precursor and the process may never have been tried, and volatility wasn't calculated. * marks an adsorbed species, (g) a gas and (s) a solid. Formulas show which atoms are joined, and no multiple bonds.", "caveat": "In rev-vdW-DF2's tests of this slab with Cl, CO and an adatom, a finer k-mesh than the energies' moved an energy of adsorption by up to 0.02 eV (1.3%), a wider cell (where the site was the same) by 0.006 eV (0.4%), and more held layers by 0.03 eV (1.7%), where the percentages are of those energies' mean size. The clean slab has no moment in rev-vdW-DF2, but r²SCAN+rVV10 has a magnetic state that is 2 meV an atom lower, which isn't used.", "series": ["Thermal ALD on Rh(211) with N2H4, in which the metal's precursor changes", "Thermal ALD on Rh(211) from Rh(EtCp)(cod), in which the co-reactant changes", "Thermal ALD from Rh(EtCp)(cod) and N2H4, in which the film or its face changes"], "conditions": "Rh(EtCp)(cod) at 10 Pa for 2 s, then N2H4 at 100 Pa for 10 s, each followed by 5 s in vacuum.", "method": {"slab": "The slab was cut from the crystal at rev-vdW-DF2's lattice (a = 3.811 Å), and is 8.4 Å thick, with its lowest 50% of atoms held. It has (111) terraces three atoms wide, between (100) steps.", "dft": "Plane-wave PAW DFT in our DFT code. Each adsorbed fragment and each step was calculated alone on a slab about 11 to 14 Å wide. Learned potentials proposed poses and paths, and rev-vdW-DF2 gave the structures and the adsorbates' harmonic vibrations. r²SCAN+rVV10, optB88-vdW and RPBE are single points on those. optB88-vdW is close kin to rev-vdW-DF2, so their agreement shows little. RPBE has no dispersion, and can leave a molecule unbound on those structures, which acts as a false barrier to its landing, so its kinetics means little for bulky precursors.", "network": "The steps were listed by rule: the loss of each ligand, the scissions of small fragments, chosen transfers of H and of ligands, and the ways to volatile products. A step outside that list may be faster. A metal complex or silane that any of our cycles doses is taken only in the pose in which it lands, even where a step makes it on the face. Some have a form that is lower by 0.2 to about 2 eV, so such a step can be far too slow. A larger ligand breaks down only by the one or two routes that a rough search with the learned potential PET-MAD found easiest, and takes H in one order. That choice matters: for one Ru precursor, adding other cycles' carbon fragments cut the growth 7 to 600 times, and the precursor's own deposition thousands of times.", "rates": "Harmonic transition-state theory, on the adsorbates' own modes less a saddle's lowest, with those under 50 cm⁻¹ raised to that, and ideal gases with their full entropy. There's no tunnelling, and equivalent paths count once. Diffusion and a molecule's landing in its adsorbed state are assumed to have no barrier. An atom joins or leaves a solid, with no barrier, as a bare adatom. On a flat face a lone one usually lies well above the solid, so the last ligand may leave more easily at a real step or island. A metal atom can also do so with one of the face's O, as at a kink, and in a further run with one halogen. Either can give etching, which may or may not be real. Where DFT's layers of a compound film's own elements, or of Al or Zn, gather into islands, atoms also pass straight between those and the solids, which can speed etching as well as growth, though a step's values are a lone adatom's. Other atoms first have to leave theirs.", "simulation": "Our own mean-field rate equations, with 15 sites a nm² and nothing fitted to measurements, ran from the clean face for up to 100 cycles. Residues can go on building up for thousands, so even a growth that isn't marked as still changing may later fall, or stop. By-products never return, one with a metal, Si or B but no C or H leaves no faster than its vapour pressure in that functional allows (where it isn't also a reactant, and the calculated solids and 100 Pa of O2 can make it up; RPBE's is often many powers of ten above the others', and can give false etching), and the face keeps its structure. In a cycle, residues stay on top and block the face, and a solid that their chemical potentials favour is only noted. The precursor was also run by itself, on the steps that all its cycles on this face share, and once more with its metal's carbides, nitrides, oxides and phosphides free to grow and one atomic layer of the film within reach. Any carbon of its own can also become graphite, with no barrier, in a third such run, and in no other. In those three its own O, and its N except on a nitride, are crowded as its other fragments are. No other solid has a surface of its own, so the model can miss the growth of an oxide that ends a real window. The cycles ended sooner only where they repeated exactly, or were very slow to integrate. Any others are marked as still changing if their deposit varied by over 5% plus 0.005 atoms a nm² in the last 30, unless they swing. A swing's mean can depend on the time steps. Bare foreign adatoms that are under 1e-20 a site name no solid, unless the face also holds islands of them, or bare carbon chains.", "crowding": "A fragment's binding weakens as in DFT's layers of it, or of one with the same two or more atoms other than H, and steeply beyond the densest, which a small cell can make too sharp for a large ligand. Any other, and NH3, is raised by the layer's spreading pressure times its van der Waals footprint, and if it's volatile by at most its binding. Any attraction in DFT's layers is left out, unless single atoms gather into islands. A gas with a calculated vapour pressure counts as volatile above 1e-4 Pa, a sharp switch that can itself start or stop the growth. Only this cycle's own layers lend their curves, so another cycle on this face may crowd the same fragment differently. A molecule that may lie on top of the layer takes almost no room, so one that evaporates slowly can pile up past a layer. A metal complex's saddle is raised as its reactants are, and any other by the mean of its two sides. There are no hydrogen bonds between unlike species, so NH3 and H2O are hindered too much. In 5678 of our rev-vdW-DF2 calculations of a fragment or a saddle in a layer of another, made after this rule was chosen, the mean rise was 0.52 eV, and 0.80 eV by this rule, whose mean error was 0.50 eV (77% of the rises' mean size). 40% of those layers were of O, CO, Cl or F, and 75% on pure metals. A full layer can jam, since a step's products need their whole size in it, which can give a false lack of growth. Growth can be very sensitive to those sizes: making one residue 7% smaller cut one cycle's a hundredfold, and giving fragments that differ only in H their own sizes, in place of one, moved some onsets by over 200 K, in several functionals alike. The model also assumes that H crowds only H, that bare metal atoms crowd only each other, that a co-reactant's own O, N, halogen, Si, B, Al or Zn species crowd only each other (but for O beside a halide or oxide precursor), and that all the rest crowd each other. In DFT's layers those groups do crowd each other. The assumption stands in for a real layer's defects and for reactions on top of it, so the groups' amounts can add up to more than a real face holds. One further run has a single group. Where a layer was calculated in two cells, and its lone fragment binds more strongly in the wider one than in the narrower, that gain is left out, as is any smaller repulsion."}, "checks_against_measurements": ["This model missed our pass mark against published processes (70% of each outcome right, and temperatures within 50 K, better than guessing their median and 75% in order). So did an earlier version, whose cases guided its changes. It ran at its own doses, on flat faces, and is fitted to no case, but wasn't built blind to any. Growth counted, self-limited or not, at any temperature that the paper tried, unless one foreign solid stayed favoured. The figures are rev-vdW-DF2's. Its new cases are too few for a pass. Of 6 processes that grew the metal, it grew it in 3, but all of those are just old cases with one more dose. In 6 that grew an oxide or a nitride, it grew no metal, but nothing else either. For 7 precursors, its temperatures of decomposition were a mean 219 K from the published ones (42% of the absolute temperature; +162 K with its sign), or 120 K (23%; +40 K) if their carbon can become graphite, against 85 K for guessing their median. Many of the published ones are only upper bounds, and one is disputed. On the old cases, which are no test of the changes, it grew the metal in 19 of the 24 that did (RPBE in 4, and rev-vdW-DF2 in 2 if every adsorbate crowds every other), and wrongly in 3 of the 11 that didn't. It was off by 78 K (16%; +58 K) in 18 lowest reported temperatures of growth, against 47 K for guessing, and by 267 K (50%; +255 K) in 8 of decomposition, or 126 K (24%; +37 K) with graphite, against 86 K. Temperatures outside 50 to 650 °C count as those ends, and without graphite 9 of the 15 precursors didn't decompose below 650 °C. Most of the processes that grew the metal burn the ligands of Ru, Rh or Ir, and none confirms the model's growth from a chloride, or of a silicide or an aluminide.", "Against the tabulated enthalpies of 26 whole reactions of 12 precursors (halides, carbonyls and RuO₄), for each molecule of precursor, the mean absolute error was 1.57 eV (47% of the mean size) in rev-vdW-DF2, 1.59 (47%) in r²SCAN+rVV10, 1.94 (57%) in optB88-vdW and 1.76 (52%) in RPBE. Every one was too far uphill in every method, so the methods' spread doesn't show this error. VASP repeated three of them in all but RPBE, and was a further 0.05 to 0.36 eV uphill (2% to 13% of the error). In rev-vdW-DF2, 93 differences between them of over 0.3 eV (5.1 on average) were 15% off, and 95% had the right sign. So rev-vdW-DF2 missed our pass mark (0.5 eV and 15%). For 3 that burn two precursors' ligands, the mean absolute error was 5.53 eV (8.9% of the mean size) in rev-vdW-DF2, 4.46 (7.1%) in r²SCAN+rVV10, 5.67 (9.1%) in optB88-vdW and 4.88 (7.8%) in RPBE. So rev-vdW-DF2 missed our pass mark (the same).", "Against 15 barriers of small molecules on Ru, Rh, Ir and NiAl, derived from measurements (three are those of functionals that match molecular beams, one of them RPBE), the mean absolute error was 0.41 eV (46% of the mean size) in rev-vdW-DF2, 0.50 (55%) in r²SCAN+rVV10, 0.35 (39%) in optB88-vdW and 0.16 (18%) in RPBE. On average rev-vdW-DF2 put the 7 from the gas 0.56 eV (77%) too low, the 5 splittings on the surface 0.29 eV (31%) too low and the 3 recombinations 0.28 eV (22%) too high. In rev-vdW-DF2, 29 differences between them of over 0.2 eV (0.87 on average) were 58% off, and 86% had the right sign. So rev-vdW-DF2 missed our pass mark (0.2 eV and 25%, with differences under 50% off and 85% right in sign). RPBE met it. Trends between faces are barely tested. No measured case had a halogen, a precursor or a large ligand, or was on Mo or a silicide.", "Against 9 binding energies of H, O and small molecules on Ru, Rh and Ir, derived from measurements, the mean absolute error was 0.33 eV (29% of the mean size) in rev-vdW-DF2, 0.49 (43%) in r²SCAN+rVV10, 0.33 (29%) in optB88-vdW and 0.29 (25%) in RPBE. In rev-vdW-DF2, all of them were too strong. RPBE's error is mostly that of NH₃ and two alkanes, which it binds too weakly or not at all. In rev-vdW-DF2, 7 differences between them of over 0.2 eV (0.61 on average) were 25% off, and 100% had the right sign. So rev-vdW-DF2 missed our pass mark (0.2 eV and 25%, with differences under 50% off and 85% right in sign). Trends between faces are barely tested. No measured case had a halogen, a precursor or a large ligand, or was on Mo or a compound."], "this_network": {"fragments": 101, "steps": {"with a saddle": 133}, "layers": 13}, "how_steps_are_given": "Each functional's list is the reaction energy and the barrier (electronic, in eV), and log10 of the rate constant per second at 200, 300 and 400 °C. All are for the bare face, and count from reactants that lie apart, so crowding changes them. A rate is the constant times each reactant's coverage, and a landing's is for one site at its dose's pressure. The bonds and the prefactor are rev-vdW-DF2's, and the prefactor goes with the electronic barrier at 300 °C. The lists of fastest steps rank only scissions, chosen transfers and desorption, and not additions or most other reverse steps, which may be faster.", "cycle": {"simulation": "rev-vdW-DF2's at 375 °C", "outcome": "self-limited growth", "its last cycle's balance for each Rh atom, to two figures, without traces but with side reactions, which an endless supply of gas can make huge": "Rh(EtCp)(cod)(g) + 1.7e+07 N2H4(g) → Rh(s) + 0.45 NHNH(g) + 14 HCN(g) + 3.3e+07 H2(g) + 1.6e+07 N2(g) + 0.94 CH4(g) + 470000 NH3(g)", "route": "One closed route along that cycle's net flows, for one unit of Rh. Others run beside it, so its net reaction needn't be the balance.", "net": {"reaction": "Rh(EtCp)(cod)(g) + 15/2 N2H4(g) → Rh(s) + 15 HCN(g) + 18 H2(g)", "electronic energy, and free energy at 200, 300 and 400 °C with each gas at 1 bar, in eV": {"rev-vdW-DF2": [18.93, -2.66, -6.14, -9.66], "r²SCAN+rVV10": [21.56, -0.04, -3.51, -7.03], "optB88-vdW": [17.34, -4.25, -7.72, -11.25], "RPBE": [15.56, -6.04, -9.51, -13.03]}, "agreement": "The functionals agree on the sign at 300 °C, where they differ by up to 6.00 eV, or 89% of its mean size.", "by_other_methods": {"about": "Enthalpy at 298 K, partly from measurement. The gases and the solid's free atoms are in each method, in Gaussians, with rev-vdW-DF2's vibrations. The atoms condense by their elements' measured enthalpies of sublimation (CRC Handbook, 2000), and a compound forms from its elements in rev-vdW-DF2. It has no spin–orbit coupling, whose lowering of a heavy atom would put deposition further downhill. No rate or simulation uses it. Against the tabulated enthalpies of 12 reductions of gaseous halides and oxides by H₂, the mean absolute error was 0.46 eV (20% of the mean size) in ωB97M-V, 0.55 (23%) in ωB97M(2) and 0.35 (15%) in CCSD(T). So ωB97M-V missed our pass mark (0.5 eV and 15%). On the 26 reactions by which the slabs' methods were checked, the mean absolute error was 0.72 eV (21% of the mean size) in ωB97M-V, 0.85 (25%) in ωB97M(2) and 0.32 (9.4%) in CCSD(T). On the 3 that burn ligands, the mean absolute error was 1.68 eV (2.7% of the mean size) in ωB97M-V, 1.68 (2.7%) in ωB97M(2) and 0.32 (2.1%) in CCSD(T) (on the 1 that gave a value). No scored case had Rh or Ir.", "enthalpy_at_25_°C_eV": {"CCSD(T)": 11.38, "ωB97M-V": 13.3, "ωB97M(2)": 12.49}}}, "doses": [{"dose": "Rh(EtCp)(cod)", "sum": "Rh(EtCp)(cod)(g) → Rh(s) + 3 CCHCHCC* + 15/2 H2(g)", "steps": [{"step": "Rh(EtCp)(cod)(g) → Rh(EtCp)(cod)*", "rev-vdW-DF2": [-3.24, 0.0, 3.7, 3.6, 3.6], "r²SCAN+rVV10": [-3.89, 0.0, 3.7, 3.6, 3.6], "optB88-vdW": [-3.16, 0.0, 3.7, 3.6, 3.6], "RPBE": [0.31, 0.31, -4.7, -4.2, -3.9]}, {"step": "Rh(EtCp)(cod)* → Rh(cyclo[CH2CH2CHCHCH2CHCHCH])(EtCp)* + H*", "rev-vdW-DF2": [-1.03, 0.49, 9.1, 9.8, 10.3], "r²SCAN+rVV10": [-1.14, 0.53, 8.7, 9.5, 10.1], "optB88-vdW": [-1.02, 0.55, 8.5, 9.3, 9.9], "RPBE": [-0.86, 0.51, 8.9, 9.7, 10.2], "bonds_at_the_saddle": "C–H 1.53 Å", "log10_prefactor": 14.1}, {"step": "Rh(cyclo[CH2CH2CHCHCH2CHCHCH])(EtCp)* → Rh(EtCp)* + cyclo[CH2CH2CHCHCH2CHCHCH]*", "rev-vdW-DF2": [-0.98, 0.83, 4.5, 6.0, 7.1], "r²SCAN+rVV10": [-1.05, 0.85, 4.3, 5.9, 7.0], "optB88-vdW": [-1.0, 0.76, 5.2, 6.7, 7.7], "RPBE": [-1.53, 0.68, 6.0, 7.3, 8.2], "bonds_at_the_saddle": "Rh–C 3.12 Å", "log10_prefactor": 13.3}, {"step": "cyclo[CH2CH2CHCHCH2CHCHCH]* → cyclo[CCH2CH2CHCHCH2CHCH]* + H*", "rev-vdW-DF2": [-0.28, 0.34, 10.6, 11.0, 11.3], "r²SCAN+rVV10": [-0.32, 0.34, 10.6, 11.0, 11.3], "optB88-vdW": [-0.14, 0.5, 8.9, 9.6, 10.1], "RPBE": [-0.19, 0.47, 9.3, 9.9, 10.3], "bonds_at_the_saddle": "C–H 1.56 Å", "log10_prefactor": 14.0}, {"step": "cyclo[CCH2CH2CHCHCH2CHCH]* → cyclo[CCCH2CH2CHCHCH2CH]* + H*", "rev-vdW-DF2": [-0.18, 0.6, 8.4, 9.3, 9.9], "r²SCAN+rVV10": [-0.33, 0.52, 9.2, 10.0, 10.5], "optB88-vdW": [-0.11, 0.72, 7.1, 8.2, 9.0], "RPBE": [0.06, 0.88, 5.5, 6.9, 7.9], "bonds_at_the_saddle": "C–H 1.49 Å", "log10_prefactor": 14.6}, {"step": "cyclo[CCCH2CH2CHCHCH2CH]* → cyclo[CCCH2CH2CCHCH2CH]* + H*", "rev-vdW-DF2": [0.33, 0.77, 6.7, 7.9, 8.7], "r²SCAN+rVV10": [0.29, 0.78, 6.7, 7.8, 8.7], "optB88-vdW": [0.39, 0.84, 6.0, 7.3, 8.2], "RPBE": [0.49, 0.94, 4.9, 6.4, 7.5], "bonds_at_the_saddle": "C–H 1.72 Å", "log10_prefactor": 14.7}, {"step": "Rh(EtCp)* → Rh(cyclo[C(CHCH3)CHCHCHCH])* + H*", "rev-vdW-DF2": [-0.35, 0.57, 8.2, 9.1, 9.7], "r²SCAN+rVV10": [-0.44, 0.57, 8.2, 9.0, 9.6], "optB88-vdW": [-0.27, 0.65, 7.4, 8.3, 9.1], "RPBE": [-0.13, 0.58, 8.1, 8.9, 9.6], "bonds_at_the_saddle": "C–H 1.43 Å", "log10_prefactor": 14.0}, {"step": "cyclo[CCCH2CH2CCHCH2CH]* → cyclo[CCCH2CH2CCCH2CH]* + H*", "rev-vdW-DF2": [-0.66, 0.28, 11.2, 11.5, 11.7], "r²SCAN+rVV10": [-0.75, 0.28, 11.2, 11.5, 11.7], "optB88-vdW": [-0.57, 0.39, 10.0, 10.5, 10.9], "RPBE": [-0.41, 0.56, 8.2, 9.1, 9.6], "bonds_at_the_saddle": "C–H 1.57 Å", "log10_prefactor": 14.0}, {"step": "Rh(cyclo[C(CHCH3)CHCHCHCH])* → Rh* + cyclo[C(CHCH3)CHCHCHCH]*", "rev-vdW-DF2": [0.1, 0.47, 8.1, 9.0, 9.6], "r²SCAN+rVV10": [0.11, 0.48, 8.1, 8.9, 9.5], "optB88-vdW": [0.07, 0.46, 8.3, 9.1, 9.7], "RPBE": [0.23, 0.53, 7.5, 8.5, 9.1], "bonds_at_the_saddle": "Rh–C 2.89 Å", "log10_prefactor": 13.2}, {"step": "cyclo[CCCH2CH2CCCH2CH]* → cyclo[CCCH2CHCCCHCH2]* + H*", "rev-vdW-DF2": [-0.08, 0.67, 7.1, 8.2, 8.9], "r²SCAN+rVV10": [-0.11, 0.69, 7.0, 8.0, 8.8], "optB88-vdW": [-0.02, 0.76, 6.1, 7.3, 8.2], "RPBE": [0.06, 0.82, 5.5, 6.8, 7.8], "bonds_at_the_saddle": "C–H 1.58 Å", "log10_prefactor": 14.1}, {"step": "cyclo[CCCH2CHCCCHCH2]* → CCHCH2CCCH2CHC*", "rev-vdW-DF2": [-0.37, 0.92, 4.0, 5.6, 6.8], "r²SCAN+rVV10": [-0.47, 0.91, 4.1, 5.7, 6.9], "optB88-vdW": [-0.29, 0.95, 3.6, 5.4, 6.6], "RPBE": [-0.28, 0.92, 3.9, 5.6, 6.8], "bonds_at_the_saddle": "C–C 1.94 Å", "log10_prefactor": 13.7}, {"step": "cyclo[C(CHCH3)CHCHCHCH]* → cyclo[C(CHCH2)CHCHCHCH]* + H*", "rev-vdW-DF2": [-0.35, 0.35, 9.9, 10.3, 10.7], "r²SCAN+rVV10": [-0.42, 0.31, 10.3, 10.7, 11.0], "optB88-vdW": [-0.28, 0.47, 8.6, 9.3, 9.8], "RPBE": [-0.34, 0.44, 9.0, 9.6, 10.0], "bonds_at_the_saddle": "C–H 1.37 Å", "log10_prefactor": 13.4}, {"step": "cyclo[C(CHCH2)CHCHCHCH]* → cyclo[C(CHCH)CHCHCHCH]* + H*", "rev-vdW-DF2": [0.24, 0.75, 6.3, 7.5, 8.3], "r²SCAN+rVV10": [0.16, 0.74, 6.3, 7.5, 8.3], "optB88-vdW": [0.36, 0.85, 5.2, 6.5, 7.5], "RPBE": [0.54, 0.96, 4.0, 5.5, 6.6], "bonds_at_the_saddle": "C–H 1.64 Å", "log10_prefactor": 14.0}, {"step": "CCHCH2CCCH2CHC* → CCHCH2CCCHCHC* + H*", "rev-vdW-DF2": [-0.51, 0.56, 8.4, 9.3, 9.9], "r²SCAN+rVV10": [-0.62, 0.53, 8.8, 9.6, 10.1], "optB88-vdW": [-0.47, 0.63, 7.6, 8.6, 9.3], "RPBE": [-0.52, 0.56, 8.4, 9.3, 9.9], "bonds_at_the_saddle": "C–H 1.52 Å", "log10_prefactor": 14.2}, {"step": "cyclo[C(CHCH)CHCHCHCH]* → cyclo[C(CHCH)CCHCHCH]* + H*", "rev-vdW-DF2": [-0.11, 0.56, 9.0, 9.8, 10.3], "r²SCAN+rVV10": [-0.25, 0.49, 9.7, 10.4, 10.8], "optB88-vdW": [0.03, 0.7, 7.4, 8.5, 9.2], "RPBE": [0.29, 0.95, 4.8, 6.3, 7.4], "bonds_at_the_saddle": "C–H 1.58 Å", "log10_prefactor": 14.7}, {"step": "CCHCH2CCCHCHC* → CCH2CHC* + CCHCHC*", "rev-vdW-DF2": [-0.07, 1.6, -3.7, -0.7, 1.4], "r²SCAN+rVV10": [-0.24, 1.55, -3.2, -0.3, 1.7], "optB88-vdW": [0.0, 1.69, -4.6, -1.5, 0.7], "RPBE": [-0.09, 1.65, -4.2, -1.1, 1.0], "bonds_at_the_saddle": "C–C 1.97 Å", "log10_prefactor": 13.4}, {"step": "cyclo[C(CHCH)CCHCHCH]* → cyclo[C(CHC)CCHCHCH]* + H*", "rev-vdW-DF2": [-0.07, 0.6, 7.8, 8.8, 9.5], "r²SCAN+rVV10": [-0.16, 0.6, 7.9, 8.8, 9.5], "optB88-vdW": [-0.02, 0.67, 7.1, 8.2, 8.9], "RPBE": [-0.14, 0.54, 8.5, 9.3, 9.9], "bonds_at_the_saddle": "C–H 1.60 Å", "log10_prefactor": 14.0}, {"step": "cyclo[C(CHC)CCHCHCH]* → cyclo[C(CHC)CCCHCH]* + H*", "rev-vdW-DF2": [0.11, 0.68, 7.3, 8.3, 9.1], "r²SCAN+rVV10": [0.11, 0.73, 6.8, 7.9, 8.7], "optB88-vdW": [0.16, 0.75, 6.5, 7.7, 8.5], "RPBE": [0.15, 0.73, 6.7, 7.9, 8.7], "bonds_at_the_saddle": "C–H 1.57 Å", "log10_prefactor": 14.3}, {"step": "cyclo[C(CHC)CCCHCH]* → CCHCHC(C)CHC*", "rev-vdW-DF2": [-0.38, 0.5, 8.5, 9.3, 9.9], "r²SCAN+rVV10": [-0.46, 0.55, 8.0, 8.9, 9.5], "optB88-vdW": [-0.39, 0.56, 7.9, 8.8, 9.5], "RPBE": [-0.37, 0.55, 8.0, 8.9, 9.5], "bonds_at_the_saddle": "C–C 1.86 Å", "log10_prefactor": 13.7}, {"step": "CCHCHC(C)CHC* → CCHCHCC* + CHC*", "rev-vdW-DF2": [-0.45, 1.13, 2.1, 4.1, 5.5], "r²SCAN+rVV10": [-0.55, 1.18, 1.5, 3.6, 5.1], "optB88-vdW": [-0.35, 1.21, 1.1, 3.3, 4.8], "RPBE": [-0.42, 1.2, 1.3, 3.4, 4.9], "bonds_at_the_saddle": "C–C 2.04 Å", "log10_prefactor": 14.0}, {"step": "CCH2CHC* → CCHCHC* + H*", "rev-vdW-DF2": [-0.33, 0.63, 8.0, 8.9, 9.6], "r²SCAN+rVV10": [-0.41, 0.62, 8.1, 9.0, 9.6], "optB88-vdW": [-0.25, 0.74, 6.9, 8.0, 8.7], "RPBE": [-0.19, 0.75, 6.7, 7.8, 8.6], "bonds_at_the_saddle": "C–H 1.41 Å", "log10_prefactor": 14.4}, {"step": "CHC* → C2* + H*", "rev-vdW-DF2": [0.39, 1.05, 3.4, 5.1, 6.4], "r²SCAN+rVV10": [0.32, 1.05, 3.4, 5.2, 6.4], "optB88-vdW": [0.44, 1.11, 2.7, 4.6, 5.9], "RPBE": [0.48, 1.13, 2.5, 4.5, 5.8], "bonds_at_the_saddle": "C–H 1.56 Å", "log10_prefactor": 14.4}, {"step": "C2* → 2 C*", "rev-vdW-DF2": [-0.57, 1.45, -1.9, 0.8, 2.6], "r²SCAN+rVV10": [-0.72, 1.53, -2.7, 0.1, 2.0], "optB88-vdW": [-0.42, 1.48, -2.2, 0.5, 2.3], "RPBE": [-0.5, 1.4, -1.4, 1.2, 2.9], "bonds_at_the_saddle": "C–C 1.93 Å", "log10_prefactor": 13.5}, {"step": "CCHCHC* + C* → CCHCHCC*", "times": "2", "rev-vdW-DF2": [0.3, 1.61, -3.7, -0.7, 1.4], "r²SCAN+rVV10": [0.46, 1.79, -5.6, -2.3, 0.0], "optB88-vdW": [0.18, 1.58, -3.4, -0.5, 1.6], "RPBE": [0.21, 1.61, -3.7, -0.7, 1.4], "bonds_at_the_saddle": "C–C 2.03 Å", "log10_prefactor": 13.4}, {"step": "2 H* → H2*, with no saddle by assumption", "times": "15/2", "note": "Many starts of H2* fell apart as they relaxed on the learned potential PET-MAD, so the simulation lets it split and rejoin with no saddle, beside any path that has one. DFT didn't test that.", "reaction_energy_eV": {"rev-vdW-DF2": 0.54, "r²SCAN+rVV10": 0.6, "optB88-vdW": 0.52, "RPBE": 0.48}}, {"step": "H2* → H2(g)", "times": "15/2", "rev-vdW-DF2": [0.59, 0.59, 8.3, 9.3, 10.0], "r²SCAN+rVV10": [0.75, 0.75, 6.5, 7.8, 8.7], "optB88-vdW": [0.52, 0.52, 9.0, 9.8, 10.4], "RPBE": [0.38, 0.38, 10.5, 11.1, 11.5], "log10_prefactor": 14.4}, {"step": "Rh* → Rh(s)", "reaction_energy_eV": {"rev-vdW-DF2": -0.4, "r²SCAN+rVV10": -0.39, "optB88-vdW": -0.38, "RPBE": -0.34}}]}, {"dose": "N2H4", "sum": "3 CCHCHCC* + 15/2 N2H4(g) → 15 HCN(g) + 21/2 H2(g)", "steps": [{"step": "CCHCHCC* → CCHCHC* + C*", "times": "3", "rev-vdW-DF2": [-0.3, 1.31, -0.2, 2.2, 3.9], "r²SCAN+rVV10": [-0.46, 1.33, -0.4, 2.0, 3.7], "optB88-vdW": [-0.18, 1.4, -1.1, 1.4, 3.2], "RPBE": [-0.21, 1.4, -1.1, 1.4, 3.2], "bonds_at_the_saddle": "C–C 2.03 Å", "log10_prefactor": 13.7}, {"step": "CCHCHC* → CCHCC* + H*", "times": "3", "rev-vdW-DF2": [0.57, 1.16, 3.1, 5.0, 6.3], "r²SCAN+rVV10": [0.58, 1.22, 2.5, 4.5, 5.9], "optB88-vdW": [0.7, 1.3, 1.6, 3.7, 5.2], "RPBE": [0.71, 1.31, 1.5, 3.6, 5.2], "bonds_at_the_saddle": "C–H 1.64 Å", "log10_prefactor": 15.2}, {"step": "CCHCC* → CCHC* + C*", "times": "3", "rev-vdW-DF2": [-0.58, 0.91, 3.8, 5.4, 6.6], "r²SCAN+rVV10": [-0.74, 0.92, 3.6, 5.3, 6.5], "optB88-vdW": [-0.57, 0.94, 3.4, 5.2, 6.4], "RPBE": [-0.64, 0.88, 4.0, 5.7, 6.8], "bonds_at_the_saddle": "C–C 1.96 Å", "log10_prefactor": 13.4}, {"step": "N2H4(g) → N2H4*", "times": "15/2", "rev-vdW-DF2": [-1.78, 0.0, 5.2, 5.1, 5.1], "r²SCAN+rVV10": [-1.97, 0.0, 5.2, 5.1, 5.1], "optB88-vdW": [-1.76, 0.0, 5.2, 5.1, 5.1], "RPBE": [-0.93, 0.0, 5.2, 5.1, 5.1]}, {"step": "N2H4* → NH2NH* + H*", "times": "15/2", "rev-vdW-DF2": [-0.37, 0.73, 7.5, 8.5, 9.2], "r²SCAN+rVV10": [-0.46, 0.77, 7.1, 8.1, 8.9], "optB88-vdW": [-0.33, 0.77, 7.0, 8.1, 8.8], "RPBE": [-0.22, 0.85, 6.2, 7.4, 8.3], "bonds_at_the_saddle": "N–H 1.61 Å", "log10_prefactor": 14.9}, {"step": "NH2NH* → NHNH* + H*", "times": "15/2", "rev-vdW-DF2": [-0.28, 0.96, 5.4, 6.8, 7.8], "r²SCAN+rVV10": [-0.41, 0.97, 5.2, 6.7, 7.7], "optB88-vdW": [-0.2, 1.04, 4.5, 6.1, 7.2], "RPBE": [0.01, 1.18, 3.0, 4.8, 6.1], "bonds_at_the_saddle": "N–H 1.51 Å", "log10_prefactor": 15.2}, {"step": "NHNH* → 2 NH*", "times": "15/2", "rev-vdW-DF2": [-1.07, 0.79, 5.8, 7.1, 8.1], "r²SCAN+rVV10": [-1.07, 0.83, 5.3, 6.8, 7.8], "optB88-vdW": [-1.1, 0.77, 6.0, 7.3, 8.2], "RPBE": [-1.23, 0.77, 5.9, 7.3, 8.2], "bonds_at_the_saddle": "N–N 1.83 Å", "log10_prefactor": 14.0}, {"step": "NH* → H* + N*", "times": "15", "rev-vdW-DF2": [-0.13, 1.06, 3.4, 5.1, 6.4], "r²SCAN+rVV10": [-0.22, 1.08, 3.2, 5.0, 6.2], "optB88-vdW": [-0.1, 1.11, 2.9, 4.7, 6.0], "RPBE": [-0.1, 1.09, 3.1, 4.9, 6.2], "bonds_at_the_saddle": "N–H 1.46 Å", "log10_prefactor": 14.5}, {"step": "CCHC* + H* → CHCHC*", "times": "3", "rev-vdW-DF2": [-0.36, 0.61, 6.5, 7.7, 8.5], "r²SCAN+rVV10": [-0.32, 0.65, 6.1, 7.3, 8.2], "optB88-vdW": [-0.46, 0.63, 6.3, 7.5, 8.4], "RPBE": [-0.5, 0.63, 6.4, 7.5, 8.4], "bonds_at_the_saddle": "C–H 1.56 Å", "log10_prefactor": 13.0}, {"step": "CHCHC* → CHC* + CH*", "times": "3", "rev-vdW-DF2": [-0.37, 1.21, 0.7, 2.9, 4.4], "r²SCAN+rVV10": [-0.51, 1.26, 0.2, 2.5, 4.1], "optB88-vdW": [-0.24, 1.28, -0.1, 2.3, 3.9], "RPBE": [-0.22, 1.25, 0.3, 2.5, 4.1], "bonds_at_the_saddle": "C–C 1.70 Å", "log10_prefactor": 13.5}, {"step": "CHC* → CH* + C*", "times": "3", "rev-vdW-DF2": [-0.02, 1.45, -1.7, 0.9, 2.8], "r²SCAN+rVV10": [-0.16, 1.52, -2.4, 0.3, 2.3], "optB88-vdW": [0.11, 1.52, -2.4, 0.3, 2.3], "RPBE": [0.09, 1.49, -2.1, 0.6, 2.5], "bonds_at_the_saddle": "C–C 1.91 Å", "log10_prefactor": 13.7}, {"step": "CH* → C* + H*", "times": "6", "rev-vdW-DF2": [-0.16, 0.72, 6.8, 7.9, 8.7], "r²SCAN+rVV10": [-0.24, 0.72, 6.8, 7.9, 8.7], "optB88-vdW": [-0.09, 0.81, 5.8, 7.1, 8.0], "RPBE": [-0.11, 0.77, 6.2, 7.5, 8.3], "bonds_at_the_saddle": "C–H 1.37 Å", "log10_prefactor": 14.2}, {"step": "C* + N* → CN*", "times": "15", "rev-vdW-DF2": [0.06, 1.67, -4.6, -1.5, 0.7], "r²SCAN+rVV10": [0.15, 1.82, -6.3, -2.9, -0.5], "optB88-vdW": [-0.04, 1.57, -3.6, -0.7, 1.4], "RPBE": [0.02, 1.58, -3.7, -0.8, 1.3], "bonds_at_the_saddle": "C–N 2.11 Å", "log10_prefactor": 13.1}, {"step": "CN* + H* → HCN*", "times": "15", "rev-vdW-DF2": [0.35, 0.72, 5.3, 6.7, 7.6], "r²SCAN+rVV10": [0.43, 0.78, 4.8, 6.2, 7.3], "optB88-vdW": [0.33, 0.75, 5.1, 6.5, 7.5], "RPBE": [0.38, 0.72, 5.3, 6.7, 7.6], "bonds_at_the_saddle": "C–H 1.49 Å", "log10_prefactor": 13.1}, {"step": "HCN* → HCN(g)", "times": "15", "rev-vdW-DF2": [2.24, 2.24, -6.2, -2.2, 0.7], "r²SCAN+rVV10": [2.55, 2.55, -9.5, -4.9, -1.6], "optB88-vdW": [2.06, 2.06, -4.3, -0.6, 2.0], "RPBE": [1.31, 1.31, 3.6, 6.0, 7.6], "log10_prefactor": 17.5}, {"step": "2 H* → H2*", "times": "21/2", "rev-vdW-DF2": [0.54, 0.55, 7.6, 8.7, 9.6], "r²SCAN+rVV10": [0.6, 0.6, 6.9, 8.2, 9.1], "optB88-vdW": [0.52, 0.55, 7.7, 8.9, 9.6], "RPBE": [0.48, 0.5, 8.2, 9.3, 10.0], "bonds_at_the_saddle": "H–H 1.06 Å", "log10_prefactor": 13.5}, {"step": "H2* → H2(g)", "times": "21/2", "values": "as above"}]}]}, "competing_reactions": {"fastest_steps_of_each_reactant_and_ligand": {"Rh(EtCp)(cod)*": [{"step": "Rh(EtCp)(cod)* → Rh(cyclo[CH2CH2CHCHCH2CHCHCH])(EtCp)* + H*", "values": "as above"}, {"step": "Rh(EtCp)(cod)* → Rh(cyclo[CCH2CH2CHCHCH2CH2CH])(EtCp)* + H*", "rev-vdW-DF2": [-1.4, 0.47, 8.9, 9.6, 10.1], "r²SCAN+rVV10": [-1.54, 0.46, 9.1, 9.8, 10.3], "optB88-vdW": [-1.29, 0.55, 8.1, 8.9, 9.5], "RPBE": [-1.49, 0.61, 7.5, 8.4, 9.1], "bonds_at_the_saddle": "C–H 1.57 Å", "log10_prefactor": 13.8}, {"step": "Rh(EtCp)(cod)* → Rh(cod)* + (EtCp)*", "rev-vdW-DF2": [-1.69, 0.45, 8.8, 9.6, 10.1], "r²SCAN+rVV10": [-1.73, 0.51, 8.2, 9.1, 9.7], "optB88-vdW": [-1.74, 0.47, 8.6, 9.4, 10.0], "RPBE": [-2.4, 0.39, 9.4, 10.1, 10.6], "bonds_at_the_saddle": "Rh–C 2.27 Å", "log10_prefactor": 13.5}, {"step": "Rh(EtCp)(cod)* → Rh(EtCp)(cod)(g)", "rev-vdW-DF2": [3.24, 3.24, -16.5, -10.3, -6.0], "r²SCAN+rVV10": [3.89, 3.89, -23.3, -16.0, -10.8], "optB88-vdW": [3.16, 3.16, -15.6, -9.6, -5.4], "RPBE": [-0.31, 0.0, 13.0, 13.1, 13.1], "log10_prefactor": 18.2}], "N2H4*": [{"step": "N2H4* → 2 NH2*", "rev-vdW-DF2": [-2.1, 0.36, 10.5, 11.0, 11.4], "r²SCAN+rVV10": [-2.23, 0.46, 9.5, 10.2, 10.7], "optB88-vdW": [-2.12, 0.32, 10.9, 11.4, 11.7], "RPBE": [-2.12, 0.26, 11.5, 11.9, 12.1], "bonds_at_the_saddle": "N–N 1.89 Å", "log10_prefactor": 14.2}, {"step": "N2H4* → NH2NH* + H*", "values": "as above"}, {"step": "N2H4* → N2H4(g)", "rev-vdW-DF2": [1.78, 1.78, -1.3, 1.8, 4.0], "r²SCAN+rVV10": [1.97, 1.97, -3.3, 0.2, 2.6], "optB88-vdW": [1.76, 1.76, -1.0, 2.1, 4.2], "RPBE": [0.93, 0.93, 7.8, 9.3, 10.4], "log10_prefactor": 17.5}], "(EtCp)*": [{"step": "(EtCp)* → cyclo[C(CHCH3)CHCHCHCH]* + H*", "rev-vdW-DF2": [-0.36, 0.36, 10.0, 10.5, 10.8], "r²SCAN+rVV10": [-0.47, 0.31, 10.5, 10.9, 11.2], "optB88-vdW": [-0.31, 0.44, 9.1, 9.8, 10.2], "RPBE": [-0.02, 0.5, 8.5, 9.3, 9.8], "bonds_at_the_saddle": "C–H 1.42 Å", "log10_prefactor": 13.6}], "cod*": [{"step": "cod* → cyclo[CH2CH2CHCHCH2CHCHCH]* + H*", "rev-vdW-DF2": [-0.4, 0.34, 10.2, 10.6, 10.9], "r²SCAN+rVV10": [-0.5, 0.29, 10.7, 11.0, 11.2], "optB88-vdW": [-0.35, 0.43, 9.2, 9.8, 10.2], "RPBE": [-0.14, 0.59, 7.5, 8.4, 9.0], "bonds_at_the_saddle": "C–H 1.37 Å", "log10_prefactor": 13.6}, {"step": "cod* → cyclo[CCH2CH2CHCHCH2CH2CH]* + H*", "rev-vdW-DF2": [-0.22, 0.4, 9.7, 10.2, 10.6], "r²SCAN+rVV10": [-0.31, 0.39, 9.8, 10.3, 10.6], "optB88-vdW": [-0.05, 0.56, 8.0, 8.8, 9.4], "RPBE": [0.02, 0.67, 6.9, 7.8, 8.5], "bonds_at_the_saddle": "C–H 1.57 Å", "log10_prefactor": 13.8}, {"step": "cod* → cod(g)", "rev-vdW-DF2": [2.73, 2.73, -10.5, -5.5, -2.0], "r²SCAN+rVV10": [3.17, 3.17, -15.2, -9.4, -5.3], "optB88-vdW": [2.69, 2.69, -10.1, -5.2, -1.7], "RPBE": [0.95, 0.95, 8.3, 10.1, 11.2], "log10_prefactor": 18.5}]}, "the_precursor_alone": {"about": "One dose and purge of the precursor on the clean face at 400 °C, in rev-vdW-DF2's simulation.", "gases_given_off_less_taken_up_per_nm2": {"H2(g)": 9.7, "Rh(EtCp)(cod)(g)": -1.2, "cod(g)": 0.0068}, "left_on_each_nm2": {"CCHCHCC*": 2.5, "CCHCC*": 0.9, "C*": 0.82, "C2*": 0.48, "CCHC*": 0.14}, "one_of_its_routes": "Rh(EtCp)(cod)(g) → Rh(s) + 3 CCHCHCC* + 15/2 H2(g)", "steps": [{"step": "Rh(EtCp)(cod)(g) → Rh(EtCp)(cod)*", "values": "as above"}, {"step": "Rh(EtCp)(cod)* → Rh(cyclo[CH2CH2CHCHCH2CHCHCH])(EtCp)* + H*", "values": "as above"}, {"step": "Rh(cyclo[CH2CH2CHCHCH2CHCHCH])(EtCp)* → Rh(EtCp)* + cyclo[CH2CH2CHCHCH2CHCHCH]*", "values": "as above"}, {"step": "cyclo[CH2CH2CHCHCH2CHCHCH]* → cyclo[CCH2CH2CHCHCH2CHCH]* + H*", "values": "as above"}, {"step": "cyclo[CCH2CH2CHCHCH2CHCH]* → cyclo[CCCH2CH2CHCHCH2CH]* + H*", "values": "as above"}, {"step": "cyclo[CCCH2CH2CHCHCH2CH]* → cyclo[CCCH2CH2CCHCH2CH]* + H*", "values": "as above"}, {"step": "Rh(EtCp)* → Rh(cyclo[C(CHCH3)CHCHCHCH])* + H*", "values": "as above"}, {"step": "cyclo[CCCH2CH2CCHCH2CH]* → cyclo[CCCH2CH2CCCH2CH]* + H*", "values": "as above"}, {"step": "Rh(cyclo[C(CHCH3)CHCHCHCH])* → Rh* + cyclo[C(CHCH3)CHCHCHCH]*", "values": "as above"}, {"step": "cyclo[CCCH2CH2CCCH2CH]* → cyclo[CCCH2CHCCCHCH2]* + H*", "values": "as above"}, {"step": "cyclo[CCCH2CHCCCHCH2]* → CCHCH2CCCH2CHC*", "values": "as above"}, {"step": "cyclo[C(CHCH3)CHCHCHCH]* → cyclo[C(CHCH2)CHCHCHCH]* + H*", "values": "as above"}, {"step": "cyclo[C(CHCH2)CHCHCHCH]* → cyclo[C(CHCH)CHCHCHCH]* + H*", "values": "as above"}, {"step": "CCHCH2CCCH2CHC* → CCHCH2CCCHCHC* + H*", "values": "as above"}, {"step": "cyclo[C(CHCH)CHCHCHCH]* → cyclo[C(CHCH)CCHCHCH]* + H*", "values": "as above"}, {"step": "CCHCH2CCCHCHC* → CCH2CHC* + CCHCHC*", "values": "as above"}, {"step": "cyclo[C(CHCH)CCHCHCH]* → cyclo[C(CHC)CCHCHCH]* + H*", "values": "as above"}, {"step": "cyclo[C(CHC)CCHCHCH]* → cyclo[C(CHC)CCCHCH]* + H*", "values": "as above"}, {"step": "cyclo[C(CHC)CCCHCH]* → CCHCHC(C)CHC*", "values": "as above"}, {"step": "CCHCHC(C)CHC* → CCHCHCC* + CHC*", "values": "as above"}, {"step": "CCH2CHC* → CCHCHC* + H*", "values": "as above"}, {"step": "CHC* → C2* + H*", "values": "as above"}, {"step": "C2* → 2 C*", "values": "as above"}, {"step": "CCHCHC* + C* → CCHCHCC*", "times": "2", "values": "as above"}, {"step": "2 H* → H2*, with no saddle by assumption", "times": "15/2", "values": "as above"}, {"step": "H2* → H2(g)", "times": "15/2", "values": "as above"}, {"step": "Rh* → Rh(s)", "values": "as above"}]}, "by_thermodynamics": {"about": "Each reactant's most favourable overall reaction by itself or with the film, whatever its rate, among the calculated solids and this network's gases, by rev-vdW-DF2's free energy at 300 °C.", "Rh(EtCp)(cod)": {"reaction": "Rh(EtCp)(cod)(g) → Rh(s) + 39/4 C(s) + 21/4 CH4(g)", "electronic energy, and free energy at 200, 300 and 400 °C with each gas at 1 bar, in eV": {"rev-vdW-DF2": [-5.4, -8.44, -9.0, -9.54], "r²SCAN+rVV10": [-5.55, -8.59, -9.15, -9.69], "optB88-vdW": [-5.59, -8.63, -9.19, -9.73], "RPBE": [-4.87, -7.9, -8.46, -9.0]}, "agreement": "The functionals agree on the sign at 300 °C, where they differ by up to 0.73 eV, or 8% of its mean size."}, "N2H4": {"reaction": "N2H4(g) → 2 H2(g) + N2(g)", "electronic energy, and free energy at 200, 300 and 400 °C with each gas at 1 bar, in eV": {"rev-vdW-DF2": [-0.21, -1.88, -2.13, -2.38], "r²SCAN+rVV10": [-0.06, -1.73, -1.98, -2.23], "optB88-vdW": [-0.34, -2.0, -2.25, -2.51], "RPBE": [-0.4, -2.07, -2.32, -2.57]}, "agreement": "The functionals agree on the sign at 300 °C, where they differ by up to 0.34 eV, or 16% of its mean size."}}, "decomposition_in_the_gas": {"method": "Single points in Gaussian bases in our DFT code, on PBE0-D3(BJ) structures, for the single steps that a search with the learned potential OrbMol-v2 found likeliest. Saddles have transition-state theory's rates, and bonds that break without one a ceiling, from rejoining at every collision. The rates are for 10 Pa of the vapour in 100 Pa of N2, and are forward ones alone, so less is lost where the products rejoin. Surfaces, chains and routes of several steps aren't counted, and can be far faster. Against 5 measured rates of silanes' and aluminium alkyls' eliminations at high pressure, the rates were off by a mean factor of 18.1 in ωB97M-V, 19.8 in PBE0-D3(BJ) and 86.0 in r²SCAN-D4. As free-energy barriers, in ωB97M-V, 8 differences between them of over 0.2 eV (0.68 on average) were 29% off, and 100% had the right sign. So ωB97M-V missed our pass mark (tenfold, with differences under 50% off and 85% right in sign). No transition metal's rate was checked, nor the slowing at low pressure. These rates aren't in the simulation.", "Rh(EtCp)(cod)": {"fastest_at_400_°C": "Rh(EtCp)(cod) → Rh(EtCp) + cod", "doubts": ["A cyclic diene can pass its hydrogens to the metal and on to another ligand, or lose them as H2, in several steps, which the total lacks.", "Some of these results are doubtful; see the notes after them."], "log10 of a ceiling on the calculated channels' forward rate per second at 200, 300 and 400 °C": {"ωB97M-V": [-15.5, -9.0, -4.5], "PBE0-D3(BJ)": [-16.2, -10.0, -5.5], "r²SCAN-D4": [-12.9, -7.2, -3.3], "ωB97M(2)": [-18.1, -11.7, -7.0]}, "notes_on_the_results": {"doubts": ["The fastest channel, Rh(EtCp)(cod) → Rh(EtCp) + cod, needs a change of spin, so its real rate may be lower by many powers of ten.", "ωB97M-V's energy of Rh(EtCp)(cod) → Rh(EtCp) + cod is 54 kJ/mol below CCSD(T)'s 402 (both electronic), so the main value is unsure."]}}, "N2H4": {"fastest_at_400_°C": "N2H4 → 2 NH2", "doubts": ["The total lacks N2H4 → NHNH + H2, which has no rate but may be faster."], "log10 of a ceiling on the calculated channels' forward rate per second at 200, 300 and 400 °C": {"ωB97M-V": [-16.7, -11.6, -8.0], "PBE0-D3(BJ)": [-16.1, -11.1, -7.6], "r²SCAN-D4": [-13.5, -9.0, -5.9], "ωB97M(2)": [-16.8, -11.7, -8.1], "CCSD(T)": [-15.6, -10.7, -7.3]}}}}, "simulated_growth": {"about": "Simulated every 25 °C. Growth is the metal's atoms a nm² in the last cycle, and counts from 0.15. It's unlimited, as in chemical vapour deposition, if it's over 30 or if a dose of the precursor by itself still deposits over a quarter as much after 200 to 1,900 s of it, on the shared steps, which lack any traps or routes that this cycle's add. That deposit may then still be changing, by tenfold or more. What one reactant deposits otherwise is named at about that share, and etching is a net loss of the metal. Such rates assume an endless supply of gas. Self-limited growth needn't be saturated, since the cycle may clear the residues that stop a reactant by itself. A window is where growth is self-limited, the metal's share of the deposit is within 9 at.% of the film's, the precursor doesn't go on depositing with its residues, and no foreign solid is named. One is named only if it's favoured at the end of every dose (in unlimited growth, of the precursor's), among the elements and the incomplete set of compounds, nearly all binary, that were calculated. The face also has to hold over one atom a nm² of each of its foreign elements, even if only in whole ligands, so a solid may be favoured within a window too. Of several, the one that gains most for each of its atoms is named, though another may be more stable. Where the cycles swing, and no solid passes that test in all of them, one that passes it in over half of them is named. Wherever growth passed those tests as self-limited, up to five cycles were also run with the precursor's dose 100 times as long, and likewise with that of any co-reactant with Al or Zn. The precursor's part of a deposit is its metal, and that co-reactant's is all the rest. Unless that part was then under 4.5 atoms a nm², or under 7.5 times the usual growth, whole runs followed with the dose 10 and 100 times as long, and one that swings gives its mean. A rise from one length to the next is steep if each usual dose's length adds over 0.15 atoms a nm², and over a quarter of the usual growth. Growth doesn't count as self-limited where that part passes 45 atoms a nm² (80 for the precursor on a metal, with a co-reactant of Si or B, or with one of Al or Zn where the precursor alone deposits under 0.15) with or after a steep rise, even if it then levels off. Where the hundredfold dose gave under 45, but over 13.5 and over 22.5 times the usual growth, a dose 1,000 times as long was run too, which counts only if its own rise is steep. All those runs start from the clean face, which a longer dose can poison sooner, so a rise can be missed. The amounts are given up to 400 °C, and not for the further runs. All four functionals put every checked deposition from a halide, a carbonyl or RuO4 too far uphill, by about half of its enthalpy's mean size, so a lack of growth, or etching, may be false even where they agree.", "doubt": "In the model all sites are alike, and each fragment and top has the best place that was found, so on this face every site can act as the step's edge, and the terraces have no paths of their own. As the precursor lands, a ligand already lets go of much of its hold on the metal, so its binding includes that, and its first barriers aren't those of the whole molecule. Whether a search finds such a form is partly chance, and can make similar precursors' binding differ by over 2 eV. The precursor's carbon has no sink in the model's main runs, so any that stays shuts the face, and limits the growth by assumption. A lack of deposition by the precursor alone, or a window's upper end, is therefore no sign that it's stable. In the other limit, if its carbon can also become graphite with no barrier, which may be too easy, the precursor alone first goes on depositing at 275 °C in rev-vdW-DF2. Only bare C atoms and chains become graphite, so any other fragments can jam the face, and delay that by over 100 K. Whether rev-vdW-DF2 has a window rests on which adsorbates are assumed to crowd each other.", "rev-vdW-DF2": {"outcomes": {"50 to 275 °C": "no growth of Rh, with solid C favoured", "300 to 325 °C": "self-limited growth, with solid C favoured", "350 to 650 °C": "self-limited growth"}, "°C": [100, 150, 200, 250, 300, 350, 400], "Rh in a cycle": [0, 0, 0, 0.031, 0.4, 1.1, 1.1], "Rh from the precursor alone, with no sink for its carbon": [0, 0, 0, 0, 0, 0, 0], "Rh from the precursor alone, if its residues can form solids, and its carbon graphite, with no barrier": [0, 0, 0, 0, 1.8, 2.1, 7.0], "C left in broken ligands by its first dose": [20, 21, 21, 21, 20, 19, 18], "at_275_°C_where_the_cycles_give_no_growth": {"left_on_each_nm2": {"CCHCHCC*": 2.0, "N*": 1.4, "CCHC*": 1.4, "C2*": 0.71}, "most_limiting_step": "N2H4(g) → N2H4*, in the dose and purge of N2H4. Its barrier on the bare face is 0.00 eV. Made ten times faster both ways, it raises the growth a few cycles later from 0.14 to 0.24, the most of 62 tried that pile up no residue. Over the last 20 of 200 more cycles the mean growth is 0.24 with that haste, and 0.14 without."}}, "r²SCAN+rVV10": {"outcomes": {"50 to 300 °C": "no growth of Rh, with solid C favoured", "325 to 350 °C": "self-limited growth, with solid C favoured", "375 to 650 °C": "self-limited growth"}, "°C": [100, 150, 200, 250, 300, 350, 400], "Rh in a cycle": [0, 0, 0, 0, 0.15, 0.91, 1.1], "Rh from the precursor alone, with no sink for its carbon": [0, 0, 0, 0, 0, 0, 0], "Rh from the precursor alone, if its residues can form solids, and its carbon graphite, with no barrier": [0, 0, 0, 0, 1.5, 1.7, 2.8], "C left in broken ligands by its first dose": [20, 21, 21, 21, 21, 20, 20], "at_300_°C_where_the_cycles_give_no_growth": {"left_on_each_nm2": {"CCHC*": 1.9, "N*": 1.6, "CCHCHCC*": 1.4, "C2*": 0.8}, "most_limiting_step": "CHC* → CH* + C*, in the dose and purge of N2H4. Its barrier on the bare face is 1.52 eV. Made ten times faster both ways, it raises the growth a few cycles later from 0.15 to 0.64, the most of 56 tried that pile up no residue. Over the last 20 of 200 more cycles the mean growth is 0.64 with that haste, and 0.15 without."}}, "optB88-vdW": {"outcomes": {"50 to 250 °C": "no growth of Rh, with solid C favoured", "275 to 325 °C": "self-limited growth, with solid C favoured", "350 to 650 °C": "self-limited growth"}, "°C": [100, 150, 200, 250, 300, 350, 400], "Rh in a cycle": [0, 0, 0, 0.022, 0.43, 1.3, 1.1], "Rh from the precursor alone, with no sink for its carbon": [0, 0, 0, 0, 0, 0, 0], "Rh from the precursor alone, if its residues can form solids, and its carbon graphite, with no barrier": [0, 0, 0, 0, 1.7, 2.2, 3.2], "C left in broken ligands by its first dose": [21, 21, 21, 21, 21, 21, 20], "at_250_°C_where_the_cycles_give_no_growth": {"left_on_each_nm2": {"CCHCHCC*": 2.7, "N*": 1.7, "CCHC*": 1.3, "CCHCHC*": 0.18}, "most_limiting_step": "CCHCHCC* → CCHCHC* + C*, in the dose and purge of N2H4. Its barrier on the bare face is 1.40 eV. Made ten times faster both ways, it raises the growth a few cycles later from 0.022 to 0.063, the most of 60 tried that pile up no residue. Over the last 20 of 200 more cycles the mean growth is 0.073 with that haste, and 0.022 without."}}, "RPBE": {"outcomes": {"50 to 650 °C": "no growth of Rh"}, "°C": [100, 150, 200, 250, 300, 350, 400], "Rh in a cycle": [0, 0, 0, 0, 0, 0, 0], "Rh from the precursor alone, with no sink for its carbon": [0, 0, 0, 0, 0, 0, 0], "Rh from the precursor alone, if its residues can form solids, and its carbon graphite, with no barrier": [0, 0, 0, 0, 0, 0, 0], "C left in broken ligands by its first dose": [0, 0, 0, 0, 0, 0, 0], "at_400_°C_where_the_cycles_give_no_growth": {"left_on_each_nm2": {"N*": 0.23, "Rh*": 0.079}, "most_limiting_step": "Rh(EtCp)(cod)* → Rh(cod)* + (EtCp)*, in the dose and purge of Rh(EtCp)(cod). Its barrier on the bare face is 0.39 eV. Made ten times faster both ways, it raises the growth a few cycles later from 1.7e-05 to 0.00011, the most of 62 tried that pile up no residue. Over the last 20 of 200 more cycles the mean growth is 0.00011 with that haste, and 1.7e-05 without."}}, "rev-vdW-DF2, if every adsorbate crowds every other": {"50 to 400 °C": "no growth of Rh, with solid C favoured", "425 to 650 °C": "self-limited growth"}}, "one_simulated_cycle": {"about": "Cycle 4 of rev-vdW-DF2's simulation at 375 °C, on each nm². Only the largest amounts are given.", "doses": [{"dose": "Rh(EtCp)(cod)", "gases_given_off_less_taken_up": {"H2(g)": 7.8, "Rh(EtCp)(cod)(g)": -1.1, "HCN(g)": 0.32, "N2(g)": 0.19, "cod(g)": 0.02}, "left_after_its_purge": {"CCHCHCC*": 3.2, "C*": 0.6, "CCHCC*": 0.29, "CCHC*": 0.2, "N*": 0.18, "C2*": 0.16}}, {"dose": "N2H4", "gases_given_off_less_taken_up": {"H2(g)": 36000000, "N2H4(g)": -18000000, "N2(g)": 18000000, "NH3(g)": 510000, "HCN(g)": 15, "CH4(g)": 1.0, "NHNH(g)": 0.49}, "left_after_its_purge": {"C*": 2.4, "N*": 0.56, "CN*": 0.32}}]}, "simulated_window_up_to_400_°C": {"rev-vdW-DF2": "350 to 400 °C", "r²SCAN+rVV10": "375 to 400 °C", "optB88-vdW": "350 to 400 °C", "RPBE": "none", "agreement": "The functionals disagree on whether there is one.", "rev-vdW-DF2, if every adsorbate crowds every other": "none", "what the precursor's own deposition leaves of each window if its carbon can also become graphite with no barrier": {"rev-vdW-DF2": "none", "r²SCAN+rVV10": "none", "optB88-vdW": "none"}, "caveat": "Within rev-vdW-DF2's window, a long dose of the precursor by itself favours solid C. It might go on decomposing on that solid, which the model can't show, so a real window may end far lower.", "solids_within_a_cycle": "At 375 °C rev-vdW-DF2 favours solid C after Rh(EtCp)(cod), by 0.67 eV an atom. The model keeps such atoms on top, for another dose to remove, so a real film may be less pure, or that solid.", "self-limited growth, without the window's other conditions": {"rev-vdW-DF2": "300 to 400 °C", "r²SCAN+rVV10": "325 to 400 °C", "optB88-vdW": "275 to 400 °C", "RPBE": "none"}}}